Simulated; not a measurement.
{"formula": "SrMg", "space_group": "Pm-3m", "property": "electron–phonon coupling and superconductivity", "method": {"name": "Harmonic phonons and their coupling to the electrons by linear response in r²SCAN, without spin–orbit coupling, and then the isotropic Eliashberg equations, with an assumed μ* of 0.13, the conventional value (arXiv:cond-mat/9604124), which we take at the phonons' root mean square energy", "program": "dft", "known_error": "In our tests on 39 superconductors it gave 0.3 to 5.5 times the measured transition temperature, and typically 1.3 times, on 20 its λ was typically 1.5 times the value inferred from experiment, and a few metals that hardly superconduct, or don't, got transitions of up to 12 K."}, "notes": ["The mesh of phonons stands for a supercell 15 Å wide. The electrons' smearing of 0.4 eV, with which the phonons were calculated, can hide a weak charge-density wave. For the sums over the Fermi surface, the phonons and their coupling were interpolated onto a much denser mesh.", "A transition temperature of zero means that none was found down to 0.1 K."], "structure": {"cell": {"a": 4.197}, "sites": [["Sr", "1a", 0, 0, 0], ["Mg", "1b", 0.5, 0.5, 0.5]], "relaxed_in": "r²SCAN", "starting_structure": "a calculated one from the Materials Project"}, "values": {"electron_phonon_coupling_lambda": 0.32, "lambda_by_the_element_that_moves": {"Sr": 0.16, "Mg": 0.16}, "three_lowest_branches_share_of_lambda_percent": 49, "most_strongly_coupled_share_of_the_zone_that_gives_half_of_lambda_percent": 40, "superconducting_temperature_K": 0.0, "superconducting_temperature_at_other_mu_star_K": {"0.10": 0.1, "0.16": 0}, "superconducting_temperature_anisotropic_K": 0.0, "sommerfeld_coefficient_with_phonon_enhancement_mJ_per_K2_per_mol_of_formula_units": 5.5, "states_of_both_spins_at_fermi_level_per_eV_per_atom": 0.88, "plasma_energy_eV": 4.7, "root_mean_square_fermi_speed_1e6_m_per_s": 0.6, "coupling_weighted_logarithmic_mean_phonon_energy_meV": 11, "coupling_weighted_root_mean_square_phonon_energy_meV": 14, "lambda_times_mean_square_phonon_energy_meV2": 61, "phonon_energy_below_which_half_of_lambda_lies_meV": 15, "highest_phonon_energy_meV": 21}, "ground_state": {"method": "r²SCAN", "program": "dft", "energy_above_hull_meV_per_atom": 37, "magnetic_order": "none"}, "notes_on_the_results": {"notes": ["With an eighth of the points on the mesh for the Fermi surface, λ comes out 2% higher. The full mesh's density of states is within 3% of the converged one. The phonons' own mesh wasn't refined."]}, "run_times": {"this_property": ["r²SCAN single point (2 atoms, 128 k-points): 4 s on 4 vCPUs (Intel Xeon 6975P-C).", "r²SCAN relaxation, 2 runs (2 atoms, 2 steps): 6 s (1,372 k-points) and 7 s (2,916 k-points) on 4 vCPUs (Intel Xeon).", "r²SCAN DFPT electron–phonon coupling with its ground state, Boltzmann resistivity and Eliashberg equations (2 atoms, 864 k-points, 32-point q-mesh, 16,384-point fine k- and q-mesh): 76 s on 16 vCPUs (AMD EPYC).", "Together these used 21 vCPU-minutes."]}}